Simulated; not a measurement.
{"formula": "RbCmO2", "space_group": "R-3m", "property": "electric field gradients and quadrupole couplings", "method": {"name": "r²SCAN", "program": "dft", "known_error": "In our tests on 74 crystals, none a known magnet or with a U, 83 quadrupole couplings lay typically 10% from the measured ones, but small ones can be far off, and in four salts with nearly degenerate d orbitals Fe's Mössbauer splittings were mostly 1.6 to 3 times too large."}, "notes": ["The gradients are for atoms at rest. Vzz is the tensor's principal value of largest size. A coupling is the size of eQVzz/h, for the isotope's tabulated quadrupole moment Q (Stone, IAEA, INDC(NDS)-0833, 2021).", "Spin–orbit coupling is left out, which can move the gradients at and beside Cm. In our tests it moved some heavy elements' by next to nothing, and Bi's in Bi₂Se₃ by over half.", "The gradients are those of the magnetic state, whose order, uneven filling of the orbitals or slight distortion can give a site a gradient or an asymmetry that the structure's symmetry forbids. Where it makes a site's atoms differ, the largest is given. An NQR line leaves out the hyperfine field of that order, which would split it.", "The remaining notes are on the crystal's structure and ground state.", "Nearly all the compounds of Cm from which the hull is built are copies of like elements' compounds, so a missing competing phase is likelier than usual.", "A non-collinear magnetic order, of which none was calculated, may be lower.", "The gap in r²SCAN is typically 20 to 30% too narrow, by our tests.", "With spin–orbit coupling a gap in r²SCAN is usually too narrow, so it needn't be nearer the real one than the gap without.", "r²SCAN can choose the wrong magnetic order, or give one to a crystal that really has none."], "values": {"sites": {"Rb": {"Vzz_1e21_V_per_m2": -10.3, "asymmetry": 0.01, "Vzz_axis": "along c", "isotope": "87Rb", "quadrupole_coupling_size_MHz": 33.3, "highest_NQR_line_MHz": 16.7}, "Cm": {"Vzz_1e21_V_per_m2": null}, "O": {"Vzz_1e21_V_per_m2": 0.103, "asymmetry": 0.12, "isotope": "17O", "quadrupole_coupling_size_MHz": 0.064, "highest_NQR_line_MHz": 0.019}}}, "structure": {"cell": {"a": 3.604, "c": 19.642}, "sites": [["Rb", "3a", 0, 0, 0], ["Cm", "3b", 0, 0, 0.5], ["O", "6c", 0, 0, 0.2272]], "relaxed_in": "r²SCAN", "starting_structure": "a guess, made by putting other elements into another crystal's structure, with its cell estimated from like compounds, by learned potentials and a fit to DFT's volumes"}, "ground_state": {"method": "r²SCAN", "program": "dft", "energy_above_hull_meV_per_atom": 0, "magnetic_order": "antiferromagnetic"}, "notes_on_the_results": {"notes": ["In 10²¹ V/m², Vzz comes out as +42.2 (asymmetry 0.04) at Cm. That isn't given as a value, since the f shell may be partly filled, and this calculation can't be relied on for which of its orbitals are filled."]}, "run_times": {"this_property": ["r²SCAN single point with electric field gradients (8 atoms, 400 k-points, spin-polarised): 21 s on 16 vCPUs (Intel Xeon)."]}}